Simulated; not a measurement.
{"formula": "Zr2Pd2InSb", "space_group": "I-42d", "property": "effective masses", "method": {"name": "r²SCAN without spin–orbit coupling or phonons, as the bare bands' conductivity masses, averaged over each edge's carriers at 300 K", "program": "The DFT code and BoltzTraP2 26.3.1", "known_error": "In our tests against HSE06 with spin–orbit coupling, r²SCAN's mean masses were 8% off for the electrons of 12 semiconductors and 13% off for the holes of nine, which were mostly too light."}, "notes": ["A carrier's mass is the harmonic mean over directions.", "The distance to the next band is the least at one k-point, among the states within 0.1 eV of the edge.", "Spin–orbit coupling on its heavy atoms can change the masses markedly.", "Spin–orbit coupling splits a degenerate valence top, and can make the holes' density-of-states mass lighter.", "The remaining notes are on the crystal's structure and ground state.", "In an intermetallic compound, boride, carbide or silicide of a transition metal, the gap in r²SCAN can be too wide as well as too narrow."], "values": {"electron_mass_mₑ": 0.62, "electron_masses_by_direction_mₑ": {"in the ab plane": 0.64, "along c": 0.59}, "electron_density_of_states_mass_mₑ": 1.4, "effective_density_of_conduction_states_at_300_K_per_cm3": 4.3e+19, "conduction_bottom_at": "Γ", "distance_to_the_next_conduction_band_eV": 0.0, "hole_mass_mₑ": 1.0, "hole_masses_by_direction_mₑ": {"in the ab plane": 0.95, "along c": 1.2}, "hole_density_of_states_mass_mₑ": 3.1, "effective_density_of_valence_states_at_300_K_per_cm3": 1.4e+20, "valence_top_at": "Γ", "distance_to_the_next_valence_band_eV": 0.0}, "structure": {"cell": {"a": 6.351, "c": 12.755}, "sites": [["Zr", "8c", 0, 0, 0.2455], ["Pd", "8d", 0.2559, 0.25, 0.125], ["In", "4a", 0, 0, 0], ["Sb", "4b", 0, 0, 0.5]], "relaxed_in": "r²SCAN", "starting_structure": "a calculated one from the Open Quantum Materials Database"}, "ground_state": {"method": "r²SCAN", "program": "dft", "energy_above_hull_meV_per_atom": 0, "magnetic_order": "none"}, "notes_on_the_results": {"notes": ["Two bands meet at the valence top."]}, "run_times": {"this_property": ["r²SCAN single point with band energies (12 atoms, 5×5×5 k-mesh, bands at 27 k-points): 31 s on 4 vCPUs (AMD EPYC).", "r²SCAN single point with band energies, 5 runs (12 atoms, 5×5×5 k-mesh): from 17 s (bands at 128 k-points) to 28 s (bands at 320 k-points) on 16 vCPUs (AMD EPYC), summing to 2.1 min.", "BoltzTraP2, band interpolation and Boltzmann transport (12 atoms, 9 bands, 626 irreducible k-points): 17 s on 4 vCPUs (AMD EPYC).", "Together these used 36 vCPU-minutes."]}}